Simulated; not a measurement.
{"material": "amorphous Zn₆₇Ga₃₃ oxide", "nominal_atomic_percent": {"Ga": 15.24, "O": 53.81, "Zn": 30.95}, "how_its_cells_were_made": "The learned potential PET-MAD-S 1.6 cooled 6 melts of about 102 atoms (starting temperature 3000 to 3300 K) at 67 to 73 K/ps, with its pressure corrected to DFT's, to 45% of their starting temperature, and then to 300 K in a few ps. VASP, in r²SCAN+rVV10 without spin, then relaxed each glass's atoms and volume at 0 K. Springs kept the hot anions from pairing. So fast a quench leaves more disorder than a real glass has, and the composition may really crystallise or unmix.", "cells": 6, "density": {"method": "The volume that VASP's r²SCAN+rVV10 gave after the learned potential's quench.", "known_error": "It was 4% from the measured density (root mean square) in 45 oxide glasses and dense films.", "g_per_cm3": 5.42}, "thermal_conductivity": {"method": "Calculated by the harmonic theory of Allen and Feldman, in r²SCAN+rVV10 without spin, by our plane-wave PAW DFT code. That relaxed each cell's atoms again at its volume, to 0.003 eV/Å, and found its force constants by perturbation theory, at 500 eV and Γ. They were interpolated to 4×4×4 wavevectors, with the long-ranged forces of the Born charges. A mode's diffusivity sums its couplings to the others by the heat flux, and we gave that sum's delta function a Gaussian's standard deviation of 0.93 to 1 meV, which is four spacings of the lower half of the modes. The modes have Bose–Einstein statistics, and the structure is frozen at every temperature. Anharmonicity, the long free paths of sound waves, any electrons' heat and a film's interfaces are left out.", "known_error": "It usually reads low, and it failed its check on films. For about 55 bulk oxide glasses at room temperature, it gave a median 0.8 of the measured value, and 0.65 to 1.1 for eight in ten. About a quarter of those were measured as diffusivities, which we multiplied by our own heat capacities. For 19 oxide and nitride films the median was 0.8 too, but that range was 0.5 to 1.6, and it predicted the changes between one laboratory's films no better than assuming none. In–Zn and In–Ga–Zn oxides read 0.45 to 0.75, and no oxide of Hf or Zr could be checked. Other temperatures are nearly unchecked, and the cold values can be much lower still, as Si₃N₄'s was at 100 K.", "numerical_tests": "In tests on three to fourteen oxide cells each, other k-points, a higher cutoff or HSE06 moved the value at 300 K by under 2%. Twice the atoms moved Al₂O₃'s by 2%, and SiO₂'s by −1 ± 8%. VASP's force constants, with our own sum, agreed within 3% in two cells.", "at_300_k_w_per_m_k": 0.796, "its_standard_error_over_the_cells": 0.02, "by_cell_at_300_k_w_per_m_k": {"1": 0.859, "2": 0.734, "3": 0.785, "4": 0.784, "5": 0.771, "6": 0.843}, "thermal_diffusivity_at_300_k_mm2_per_s": 0.297, "by_temperature_w_per_m_k": {"100 K": 0.481, "150 K": 0.613, "200 K": 0.699, "250 K": 0.756, "300 K": 0.796, "400 K": 0.844, "500 K": 0.87, "600 K": 0.885}}, "minimum_thermal_conductivity": {"method": "Cahill and Pohl's formula, for comparison, with the speeds of sound from Voigt's averages of VASP's r²SCAN+rVV10 elastic constants. For those a learned potential proposed how the ions follow a strain.", "known_error": "For about 75 oxides and nitrides, the value at 300 K was a median 1.0 times the measured one, and 0.7 to 1.6 for eight in ten. Such cells' Young's moduli average about a fifth under the measured ones, so the speeds are probably a tenth low.", "longitudinal_and_transverse_speeds_km_per_s": [5.23, 2.63], "at_300_k_w_per_m_k": 0.98, "at_high_temperature_w_per_m_k": 1.1}, "thermodynamics": {"method": "Our harmonic sums over the same r²SCAN+rVV10 modes of our DFT code, at constant volume.", "known_error": "They weren't checked against measurements. They leave out anharmonicity, expansion, the glass transition and the configurational entropy.", "heat_capacity_j_per_g_k": {"100 K": 0.229, "150 K": 0.326, "200 K": 0.4, "250 K": 0.455, "300 K": 0.494, "400 K": 0.544, "500 K": 0.572, "600 K": 0.589}, "vibrational_entropy_at_300_k_j_per_k_and_mole_of_atoms": 22.1, "zero_point_energy_mev_per_atom": 62.5}, "vibrations": {"method": "Our sums over the same harmonic r²SCAN+rVV10 modes and Allen–Feldman diffusivities of our DFT code, with the cells pooled. A participation ratio is 1 where all atoms share a mode's energy equally.", "known_error": "They weren't checked against measurements. In four cells of various glasses, VASP's wavenumbers agreed within about 5 cm⁻¹ (root mean square). So small a cell describes the lowest band poorly, and overstates a localised mode's participation ratio.", "columns": ["per cent of the modes", "their mean diffusivity in mm²/s", "per cent of the conductivity at 300 K", "their mean participation ratio at Γ", "per cent of the infrared intensity at Γ, by the Born charges of every cell"], "by_wavenumber_per_cm": {"0 to 50": [1.5, 0.982, 6.3, 0.19, 0.2], "50 to 100": [10.4, 0.436, 19.2, 0.31, 1.1], "100 to 150": [13.5, 0.398, 22.4, 0.36, 2.1], "150 to 200": [9.9, 0.371, 14.9, 0.4, 3.4], "200 to 250": [8.3, 0.307, 10.0, 0.4, 4.2], "250 to 300": [7.0, 0.207, 5.4, 0.36, 4.4], "300 to 350": [6.3, 0.162, 3.6, 0.29, 9.5], "350 to 400": [5.5, 0.172, 3.1, 0.22, 12.3], "400 to 450": [5.5, 0.183, 3.1, 0.21, 15.6], "450 to 500": [5.7, 0.207, 3.4, 0.21, 14.1], "500 to 550": [6.0, 0.192, 3.0, 0.21, 11.0], "550 to 600": [5.9, 0.174, 2.4, 0.2, 6.5], "600 to 650": [5.3, 0.146, 1.7, 0.16, 6.3], "650 to 700": [4.6, 0.114, 1.0, 0.12, 4.8], "700 to 750": [3.1, 0.091, 0.5, 0.08, 3.0], "750 to 800": [1.2, 0.034, 0.1, 0.04, 0.9], "800 to 850": [0.3, 0.008, 0.0, 0.02, 0.4]}}, "dielectric_response": {"method": "Perturbation theory in r²SCAN+rVV10 by our DFT code, on a shifted 2×2×2 mesh, with the ions' part from the harmonic modes at Γ. One soft mode can dominate that part in a cell, so these are medians over every cell.", "known_error": "These weren't themselves checked against measurements. In 356 oxide cells both constants were a median 2% above those of a method in VASP, whose static constant erred by about 25% against measured oxides. That one was 1.6 to 1.8 times too high for five of nine films with much La or Zr, and only 0.4 to 0.6 of the four highest measured constants, those of Nb₂O₅, SrTa₂O₆, LaLuO₃ and a bismuth borate.", "electronic_dielectric_constant": 3.95, "static_dielectric_constant": 11.9, "mean_born_charges_e": {"Ga": 2.86, "O": -2.01, "Zn": 2.09}}, "run_times": ["r²SCAN+rVV10 relaxation, perturbation theory with a field and Allen–Feldman sums in our DFT code, 6 runs (95 to 104 atoms): 554 to 861 s each on 16 vCPUs (AMD EPYC)."]}